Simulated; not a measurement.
{"formula": "C12H17ClN2OS", "space_group": "P-1", "property": "band gap under pressure", "method": {"name": "r²SCAN+rVV10, from cells of slightly less and more volume with the shape and atoms relaxed, at 0 K", "program": "dft", "known_error": "In our tests of r²SCAN on nine mostly stiff crystals without moments, the gap's dE/d ln V was on average 1.0 eV from the measured one and its dE/dP 7 meV per GPa, though a soft crystal's error per GPa can be many times that."}, "notes": ["Its molecules, chains or layers are only weakly bound to one another, so the modulus, and any slope per GPa, is rough.", "The remaining notes are on the crystal's structure and ground state.", "In a crystal of molecules, the gap in r²SCAN+rVV10 was typically 35 to 45% narrower than by G₀W₀ in our tests."], "structure": {"cell": {"a": 6.782, "b": 7.869, "c": 12.895, "alpha": 73.83, "beta": 85.57, "gamma": 71.75}, "sites": [["C", "2i", 0.1004, 0.2373, 0.4629], ["C", "2i", 0.0936, 0.4654, 0.7105], ["C", "2i", 0.2315, 0.9579, 0.7497], ["C", "2i", 0.2789, 0.3072, 0.4117], ["C", "2i", 0.2512, 0.0944, 0.0485], ["C", "2i", 0.2444, 0.0047, 0.8534], ["C", "2i", 0.2424, 0.1828, 0.8544], ["C", "2i", 0.2464, 0.229, 0.9514], ["C", "2i", 0.2548, 0.8723, 0.9515], ["C", "2i", 0.2587, 0.9159, 0.0484], ["C", "2i", 0.2724, 0.348, 0.2898], ["C", "2i", 0.2555, 0.4167, 0.9512], ["H", "2i", 0.0846, 0.2336, 0.5481], ["H", "2i", 0.1199, 0.6155, 0.1887], ["H", "2i", 0.1204, 0.099, 0.454], ["H", "2i", 0.0795, 0.0345, 0.7108], ["H", "2i", 0.1167, 0.5277, 0.9145], ["H", "2i", 0.278, 0.4319, 0.4337], ["H", "2i", 0.2569, 0.1261, 0.1246], ["H", "2i", 0.2581, 0.7332, 0.9534], ["H", "2i", 0.282, 0.8184, 0.2065], ["H", "2i", 0.2708, 0.2244, 0.2669], ["H", "2i", 0.2498, 0.8104, 0.7646], ["H", "2i", 0.2709, 0.4236, 0.0335], ["H", "2i", 0.3501, -0.0075, 0.6927], ["H", "2i", 0.4074, 0.3881, 0.2536], ["H", "2i", 0.4236, 0.1995, 0.4434], ["H", "2i", 0.3894, 0.445, 0.9051], ["H", "2i", 0.3822, 0.2842, 0.708], ["O", "2i", 0.2722, 0.778, 0.1407], ["N", "2i", 0.0912, 0.5046, 0.2443], ["N", "2i", 0.2502, 0.315, 0.7537], ["S", "2i", 0.155, 0.6154, 0.5954], ["Cl", "2i", 0.3225, 0.8348, 0.3544]], "relaxed_in": "r²SCAN+rVV10", "starting_structure": "a measured one from the Crystallography Open Database"}, "values": {"gap_slope_with_pressure_meV_per_GPa": -106, "gap_slope_with_log_volume_eV": 1.2, "least_direct_gap_slope_with_log_volume_eV": 1.64, "hydrostatic_bulk_modulus_GPa": 11.4}, "ground_state": {"method": "r²SCAN+rVV10", "program": "dft", "energy_above_hull_meV_per_atom": 142, "band_gap_eV": 3.66, "magnetic_order": "none"}, "notes_on_the_results": {"notes": ["With 2% less and more volume (steps of 0.02 in ln V), and the shape and atoms relaxed, the pressure changes by +0.25 and −0.20 GPa, which is a bulk modulus of 11.4 GPa. Each 1% of volume changes a by 0.63%, b by 0.24% and c by 0.40%, and the angles too.", "The r²SCAN+rVV10 gap changes by −23 meV when squeezed and by +25 meV when stretched, so dE/d ln V is 1.20 eV and dE/dP is −105.7 meV per GPa.", "The least direct gap changes by −30 meV when squeezed and by +35 meV when stretched, so its dE/d ln V is 1.64 eV and its dE/dP is −144.7 meV per GPa."]}, "run_times": {"this_property": ["r²SCAN+rVV10 relaxation in a fixed cell, 11 runs (68 atoms, 90 k-points): from 45 s (1 step) to 4.5 min (12 steps) on 16 vCPUs (Intel Xeon), summing to 27 min.", "r²SCAN+rVV10 single point with band energies, 3 runs (68 atoms, 18 k-points, bands at 43 k-points): 12 to 23 s each on 16 vCPUs, summing to 57 s.", "Together these used 7.4 vCPU-hours."]}}